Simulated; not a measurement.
{"material": "amorphous Mg₂Ta₂O₇ on monolayer WS₂", "family": "amorphous insulators on monolayer channels", "design": {"channel": "WS2", "host": "Ta", "guest": "Mg", "share": 0.5, "nitrogen": 0}, "what": "one periodic stack of amorphous Mg₂Ta₂O₇ and monolayer WS₂, with two interfaces", "formula": "Mg22Ta22W12H8O81S24", "method": "A stack is periodic, with one perfect trigonal prismatic sheet of 12 formula units between the two faces of a film of the insulator. The film was melted and quenched alone by the learned potential PET-MAD, with every mass set to 25 u, and four hydrogens on each face, which extra anions balance (two H₂O in an oxide). Restraints kept it within 21 Å, the anions apart, and each hydrogen on an anion near its face. That potential, with D3's dispersion, laid the sheet on the film and set the stack's height. Then r²SCAN+rVV10 relaxed its atoms for up to about eight steps at Γ, and r²SCAN at one other k-point lined up the sheet and the film's middle by the potentials at their atoms. The insulator's edges are medians over 6 cells of the glass alone, which PET-MAD quenched and r²SCAN relaxed. They are from PBE0 with 1/ε∞ of exact exchange, in one snapshot of PET-MAD's zero-point and 300 K vibrations. The sheet is cut from the 2H crystal, as r²SCAN+rVV10 relaxes that. Its edges are the free sheet's in HSE06, each moved as spin–orbit coupling moves r²SCAN's. The code is our DFT code, but for the crystal, the spin–orbit shifts and the glass's ε∞, which are VASP's.", "check_against_measurements": {"summary": "This method failed its check, against 20 barriers for holes by photoemission on MoS₂ and WS₂ of one or more layers. A change of insulator was 1.31 eV off (root mean square), where 0.5 was allowed and predicting no change gives 1.28. The values were 1.0 eV off, and the worst, one each of TiO₂ and ZnO, 2.5 eV. Three changes of channel on silica were 0.95 eV off, against 0.57. Six conduction edges by internal photoemission were from 0.4 eV too low to 1.4 eV too high. These figures are from before hydrogen was tethered to the anions in the melt. The channel's gap, which the barrier for electrons subtracts, is unchecked, as are the density, the permittivity and the bonds.", "properties": {}}, "caveats": ["The barriers rest on the dipoles of the film's faces, which the potential and the assumed amount of hydrogen set, and the standard errors leave that out. The potential feels no long-range field, and nothing keeps a film unpolarised. So a stack's barriers are for the film's middle, between faces whose own can differ by 2 eV. An insulator that is grown on a sheet may meet it quite differently, and its screening of the sheet's gap isn't included.", "A stack has a gap if r²SCAN gives it over 0.3 eV at its one k-point. The others are averaged in, and the mean is unsound if they are the majority.", "By our own rule, a cell is partly crystallised if its cations' strongest Bragg peak is over half a perfect crystal's. Glassy ones have 0.15 to 0.4 of it, and some lie between.", "The hybrid's gaps of these glasses can miss those of real films by about 2 eV either way. Silica's is 9.9 eV against a measured 8.9 (Afanas'ev and Stesmans, 2000).", "The quick quench leaves defects in some films, such as molecules of water, or silicon with under four anions."], "this_stack": {"electron_barrier_ev": 1.847, "hole_barrier_ev": 2.354, "r2scan_gap_at_one_k_point_ev": 2.46}, "mean_of_all_stacks": {"electron_barrier_ev": 1.782, "hole_barrier_ev": 2.42, "percent_with_a_gap": 100.0}, "partly_crystallised": false, "strongest_bragg_peak_of_the_cations": 0.182, "closest_pair_across_without_hydrogen": {"atoms": "S–O", "angstrom": 3.0}, "hydrogens_on_no_anion": 0, "oxygens_with_two_or_more_hydrogens": 2, "quench_ps": 15.3, "structure_from_learned_potential": {"lattice_angstrom": [[10.97, 0.0, 0.0], [-5.485, 9.5, 0.0], [0.0, 0.0, 24.026]], "sites_fractional": [["W", 0.1692, 0.693, 0.061], ["S", 0.8368, 0.36, 0.9946], ["S", 0.8366, 0.3621, 0.1235], ["W", 0.3349, 0.0252, 0.061], ["S", 0.004, 0.6943, 0.9952], ["S", 0.0013, 0.6922, 0.1254], ["W", 0.1693, 0.1925, 0.0612], ["S", 0.837, 0.8606, 0.9953], ["S", 0.8358, 0.8598, 0.1254], ["W", 0.3364, 0.5273, 0.0611], ["S", 0.0037, 0.1937, 0.9962], ["S", 0.0019, 0.1934, 0.1257], ["W", 0.5025, 0.8596, 0.0607], ["S", 0.1702, 0.527, 0.9959], ["S", 0.1687, 0.5263, 0.1259], ["W", 0.5038, 0.3614, 0.0607], ["S", 0.1692, 0.0262, 0.9962], ["S", 0.1689, 0.0259, 0.126], ["W", 0.669, 0.6934, 0.0601], ["S", 0.3363, 0.3601, 0.9972], ["S", 0.3366, 0.3601, 0.126], ["W", 0.8357, 0.0264, 0.0604], ["S", 0.5016, 0.6927, 0.9954], ["S", 0.5032, 0.6934, 0.1258], ["W", 0.6706, 0.1928, 0.0599], ["S", 0.3354, 0.8595, 0.9958], ["S", 0.3354, 0.8596, 0.1262], ["W", 0.8359, 0.5275, 0.0594], ["S", 0.5021, 0.1926, 0.996], ["S", 0.5044, 0.1941, 0.1241], ["W", 0.0027, 0.8596, 0.0606], ["S", 0.6686, 0.5265, 0.9948], ["S", 0.6703, 0.5279, 0.1247], ["W", 0.0034, 0.3603, 0.0603], ["S", 0.6694, 0.0257, 0.9952], ["S", 0.6695, 0.027, 0.1253], ["O", 0.0274, 0.8078, 0.586], ["O", 0.491, 0.9126, 0.406], ["O", 0.5747, 0.6686, 0.7802], ["O", 0.6717, 0.9839, 0.3174], ["Mg", 0.5021, 0.3732, 0.4495], ["O", 0.2264, 0.8828, 0.7016], ["O", 0.8686, 0.9158, 0.7731], ["O", 0.6211, 0.5582, 0.594], ["Mg", 0.1479, 0.5598, 0.3306], ["Mg", 0.8223, 0.0138, 0.7023], ["Ta", 0.1697, 0.2161, 0.8465], ["O", 0.6766, 0.2389, 0.7518], ["Mg", 0.9572, 0.59, 0.793], ["Ta", 0.1023, 0.3905, 0.4818], ["O", 0.2529, 0.3557, 0.7682], ["O", 0.999, 0.0558, 0.3555], ["O", 0.3468, 0.1973, 0.4727], ["O", 0.9575, 0.6843, 0.4656], ["O", 0.5351, 0.7981, 0.4984], ["O", 0.6254, 0.9764, 0.717], ["O", 0.3551, 0.0642, 0.3684], ["O", 0.2128, 0.7632, 0.4896], ["O", 0.4413, 0.6677, 0.5901], ["O", 0.9643, 0.4822, 0.7243], ["O", 0.7685, 0.607, 0.3372], ["Ta", 0.5928, 0.6733, 0.5434], ["Ta", 0.4918, 0.8272, 0.3387], ["O", 0.1886, 0.6826, 0.589], ["O", 0.2667, 0.7698, 0.353], ["Ta", 0.5959, 0.0487, 0.7829], ["O", 0.9627, 0.547, 0.3704], ["Mg", 0.2639, 0.7599, 0.7567], ["Ta", 0.3394, 0.2509, 0.7231], ["O", 0.77, 0.47, 0.2341], ["O", 0.0904, 0.7892, 0.7927], ["O", 0.0553, 0.048, 0.5244], ["Mg", 0.6605, 0.3757, 0.8076], ["O", 0.494, 0.4534, 0.2643], ["Mg", 0.5264, 0.8192, 0.6611], ["O", 0.4757, 0.459, 0.3773], ["Ta", 0.5326, 0.3682, 0.6205], ["Ta", 0.9578, 0.7253, 0.3892], ["O", 0.4379, 0.9184, 0.2736], ["O", 0.9031, 0.2228, 0.7172], ["Mg", 0.2606, 0.5792, 0.6366], ["Ta", 0.1916, 0.045, 0.3427], ["Mg", 0.4018, 0.5557, 0.7408], ["O", 0.1648, 0.4515, 0.3992], ["Mg", 0.9978, 0.2474, 0.632], ["O", 0.7103, 0.0981, 0.5372], ["O", 0.7001, 0.4236, 0.6665], ["O", 0.9377, 0.8002, 0.6957], ["O", 0.898, 0.2595, 0.3593], ["O", 0.9075, 0.0434, 0.6291], ["Mg", 0.3138, 0.9229, 0.4311], ["O", 0.6964, 0.7833, 0.6767], ["O", 0.4021, 0.9459, 0.7958], ["O", 0.4605, 0.2749, 0.7818], ["Mg", 0.9886, 0.9976, 0.4468], ["O", 0.3585, 0.6889, 0.7033], ["O", 0.5072, 0.2076, 0.2517], ["O", 0.8414, 0.4525, 0.8473], ["Ta", 0.6643, 0.4489, 0.2919], ["O", 0.3242, 0.2028, 0.8878], ["O", 0.8298, 0.2763, 0.6243], ["Ta", 0.3633, 0.7716, 0.5358], ["O", 0.4471, 0.9683, 0.5004], ["O", 0.7875, 0.2336, 0.2365], ["O", 0.1559, 0.3818, 0.2983], ["Ta", 0.2375, 0.835, 0.2829], ["O", 0.5937, 0.2841, 0.5665], ["Ta", 0.0342, 0.681, 0.5379], ["O", 0.8992, 0.5116, 0.5607], ["O", 0.3753, 0.6255, 0.3101], ["O", 0.066, 0.827, 0.3218], ["O", 0.0276, 0.2825, 0.5476], ["O", 0.7685, 0.8298, 0.5514], ["O", 0.6921, 0.013, 0.8354], ["O", 0.1485, 0.6629, 0.2532], ["Ta", 0.0804, 0.3781, 0.751], ["O", 0.2423, 0.0223, 0.2672], ["Mg", 0.8724, 0.0334, 0.8358], ["O", 0.1615, 0.0988, 0.6955], ["O", 0.2374, 0.3919, 0.8859], ["O", 0.4356, 0.8935, 0.6033], ["Ta", 0.802, 0.3396, 0.6914], ["O", 0.0272, 0.0766, 0.8856], ["Mg", 0.8804, 0.8469, 0.6222], ["O", 0.931, 0.3905, 0.468], ["Ta", 0.743, 0.7265, 0.7462], ["O", 0.0139, 0.2347, 0.8112], ["O", 0.4365, 0.4306, 0.6866], ["O", 0.6796, 0.1808, 0.4329], ["Mg", 0.3749, 0.1015, 0.8328], ["O", 0.6022, 0.757, 0.3668], ["O", 0.1611, 0.5509, 0.7894], ["O", 0.7012, 0.4384, 0.431], ["O", 0.8435, 0.8024, 0.4071], ["Mg", 0.6506, 0.6327, 0.4037], ["O", 0.5778, 0.1829, 0.8515], ["Ta", 0.8059, 0.366, 0.402], ["Mg", 0.7885, 0.9328, 0.3651], ["O", 0.2549, 0.5528, 0.5092], ["Ta", 0.2499, 0.1492, 0.5384], ["O", 0.77, 0.5767, 0.7706], ["O", 0.2512, 0.2441, 0.3393], ["O", 0.3462, 0.3158, 0.5806], ["O", 0.5694, 0.5664, 0.48], ["O", 0.8002, 0.0015, 0.4478], ["Ta", 0.3665, 0.4495, 0.3166], ["Mg", 0.8763, 0.0508, 0.549], ["O", 0.0914, 0.2257, 0.4427], ["Mg", 0.508, 0.0797, 0.5695], ["O", 0.117, 0.9241, 0.4147], ["Ta", 0.6375, 0.0093, 0.4669], ["O", 0.1483, 0.4031, 0.6751], ["O", 0.1998, 0.0861, 0.7956], ["Mg", 0.2319, 0.8738, 0.6232], ["O", 0.4361, 0.2014, 0.6685], ["Mg", 0.7971, 0.3129, 0.5469], ["Mg", 0.6237, 0.1219, 0.2885], ["Ta", 0.0655, 0.2615, 0.3629], ["O", 0.6836, 0.3082, 0.3327], ["Ta", 0.0965, 0.9172, 0.7379], ["O", 0.3027, 0.035, 0.5736], ["H", 0.8779, 0.2403, 0.2403], ["H", 0.8049, 0.3304, 0.2309], ["H", 0.5121, 0.2159, 0.2109], ["H", 0.4027, 0.1422, 0.259], ["H", 0.6173, 0.1676, 0.8845], ["H", 0.3772, 0.2683, 0.9168], ["H", 0.2214, 0.4644, 0.8708], ["H", 0.8642, 0.4083, 0.8765]]}, "structure_after_r2scan": {"lattice_angstrom": [[10.97, 0.0, 0.0], [-5.485, 9.5, 0.0], [0.0, 0.0, 24.026]], "sites_fractional": [["W", 0.186, 0.7322, 0.0601], ["S", 0.854, 0.3997, 0.9943], ["S", 0.8551, 0.4003, 0.1244], ["W", 0.352, 0.0651, 0.0603], ["S", 0.0198, 0.7329, 0.9946], ["S", 0.0194, 0.732, 0.1257], ["W", 0.1866, 0.2322, 0.0601], ["S", 0.8532, 0.899, 0.9947], ["S", 0.8527, 0.8995, 0.1254], ["W", 0.3533, 0.5663, 0.0599], ["S", 0.0204, 0.233, 0.9946], ["S", 0.0198, 0.2327, 0.1253], ["W", 0.5194, 0.8991, 0.0596], ["S", 0.1871, 0.5666, 0.9943], ["S", 0.1868, 0.5658, 0.1253], ["W", 0.5208, 0.401, 0.0605], ["S", 0.1855, 0.0643, 0.9953], ["S", 0.186, 0.0658, 0.1258], ["W", 0.6862, 0.7328, 0.0599], ["S", 0.3545, 0.3997, 0.9955], ["S", 0.353, 0.3997, 0.1256], ["W", 0.8533, 0.0661, 0.0597], ["S", 0.5196, 0.7326, 0.9943], ["S", 0.5196, 0.733, 0.1253], ["W", 0.6883, 0.2327, 0.0598], ["S", 0.3523, 0.8994, 0.9946], ["S", 0.3526, 0.8986, 0.1255], ["W", 0.8532, 0.5663, 0.0599], ["S", 0.5203, 0.2329, 0.9955], ["S", 0.5212, 0.2333, 0.1243], ["W", 0.0196, 0.899, 0.0603], ["S", 0.6864, 0.5663, 0.9945], ["S", 0.6873, 0.5676, 0.1254], ["W", 0.021, 0.3998, 0.0596], ["S", 0.6866, 0.0658, 0.9941], ["S", 0.6859, 0.0646, 0.1248], ["O", 0.0188, 0.794, 0.587], ["O", 0.4752, 0.9034, 0.4088], ["O", 0.5749, 0.6582, 0.7809], ["O", 0.6607, 0.9711, 0.3209], ["Mg", 0.4962, 0.3532, 0.4503], ["O", 0.2236, 0.8748, 0.7032], ["O", 0.8694, 0.9053, 0.7746], ["O", 0.6161, 0.5496, 0.5948], ["Mg", 0.1405, 0.5445, 0.3297], ["Mg", 0.8185, 0.0038, 0.7024], ["Ta", 0.1712, 0.2159, 0.8466], ["O", 0.6756, 0.2307, 0.7514], ["Mg", 0.9599, 0.5787, 0.7926], ["Ta", 0.0975, 0.3784, 0.4814], ["O", 0.2527, 0.351, 0.7673], ["O", 0.9899, 0.0402, 0.3558], ["O", 0.3438, 0.1646, 0.4717], ["O", 0.9535, 0.6699, 0.4661], ["O", 0.5275, 0.7856, 0.4981], ["O", 0.6223, 0.9677, 0.7174], ["O", 0.3481, 0.0519, 0.3655], ["O", 0.2122, 0.7687, 0.4929], ["O", 0.4343, 0.6552, 0.5897], ["O", 0.963, 0.4744, 0.7206], ["O", 0.7607, 0.5926, 0.3381], ["Ta", 0.5849, 0.6602, 0.5428], ["Ta", 0.4802, 0.8151, 0.3425], ["O", 0.1847, 0.673, 0.5902], ["O", 0.2584, 0.7512, 0.3514], ["Ta", 0.5947, 0.0411, 0.7837], ["O", 0.9571, 0.5331, 0.3701], ["Mg", 0.262, 0.752, 0.7579], ["Ta", 0.3357, 0.24, 0.7228], ["O", 0.7557, 0.4576, 0.234], ["O", 0.0871, 0.781, 0.7944], ["O", 0.0504, 0.032, 0.5239], ["Mg", 0.6603, 0.3675, 0.8068], ["O", 0.4836, 0.4401, 0.2644], ["Mg", 0.5222, 0.8094, 0.6624], ["O", 0.4699, 0.4406, 0.3771], ["Ta", 0.5297, 0.3591, 0.6202], ["Ta", 0.9514, 0.7112, 0.3898], ["O", 0.4309, 0.9051, 0.2746], ["O", 0.8998, 0.2139, 0.7168], ["Mg", 0.2564, 0.5689, 0.6369], ["Ta", 0.182, 0.0292, 0.3412], ["Mg", 0.4051, 0.5466, 0.7397], ["O", 0.1623, 0.4371, 0.3986], ["Mg", 0.9927, 0.2353, 0.6309], ["O", 0.7093, 0.0865, 0.5366], ["O", 0.6965, 0.4148, 0.6656], ["O", 0.9351, 0.7896, 0.6963], ["O", 0.8925, 0.2478, 0.3577], ["O", 0.9016, 0.0305, 0.6288], ["Mg", 0.3162, 0.9451, 0.4387], ["O", 0.6927, 0.7731, 0.678], ["O", 0.4009, 0.9382, 0.7965], ["O", 0.4597, 0.267, 0.7807], ["Mg", 0.9818, 0.9837, 0.4462], ["O", 0.3542, 0.6765, 0.7044], ["O", 0.4961, 0.1931, 0.2521], ["O", 0.8413, 0.4396, 0.8461], ["Ta", 0.6525, 0.4351, 0.2927], ["O", 0.3316, 0.2104, 0.8868], ["O", 0.8211, 0.2604, 0.6234], ["Ta", 0.3593, 0.7654, 0.5365], ["O", 0.4493, 0.9645, 0.5041], ["O", 0.7808, 0.2253, 0.2376], ["O", 0.1489, 0.3692, 0.298], ["Ta", 0.2295, 0.8186, 0.2825], ["O", 0.5902, 0.2745, 0.5658], ["Ta", 0.03, 0.67, 0.539], ["O", 0.8979, 0.4982, 0.5609], ["O", 0.3717, 0.6133, 0.3119], ["O", 0.0587, 0.8111, 0.322], ["O", 0.0272, 0.2701, 0.5472], ["O", 0.761, 0.8167, 0.5509], ["O", 0.6932, 0.0055, 0.8352], ["O", 0.1406, 0.648, 0.2515], ["Ta", 0.0773, 0.3691, 0.7495], ["O", 0.2303, 0.0041, 0.2657], ["Mg", 0.8737, 0.0251, 0.8368], ["O", 0.157, 0.0884, 0.6963], ["O", 0.2323, 0.3936, 0.8833], ["O", 0.4309, 0.8825, 0.6055], ["Ta", 0.7985, 0.3296, 0.6901], ["O", 0.0309, 0.078, 0.887], ["Mg", 0.8724, 0.8329, 0.6224], ["O", 0.9254, 0.375, 0.4673], ["Ta", 0.7432, 0.7166, 0.7468], ["O", 0.0132, 0.2239, 0.8088], ["O", 0.4319, 0.4192, 0.6848], ["O", 0.6743, 0.1668, 0.4317], ["Mg", 0.3743, 0.0971, 0.8335], ["O", 0.5896, 0.7461, 0.3736], ["O", 0.1475, 0.539, 0.7904], ["O", 0.6965, 0.4241, 0.432], ["O", 0.8357, 0.7867, 0.4076], ["Mg", 0.6416, 0.6174, 0.4049], ["O", 0.5767, 0.1749, 0.8514], ["Ta", 0.7999, 0.3524, 0.401], ["Mg", 0.7794, 0.9171, 0.3659], ["O", 0.244, 0.5474, 0.5077], ["Ta", 0.2448, 0.1338, 0.5376], ["O", 0.7704, 0.5666, 0.7704], ["O", 0.2409, 0.2286, 0.3383], ["O", 0.3447, 0.3049, 0.5763], ["O", 0.5579, 0.5475, 0.4807], ["O", 0.7958, 0.989, 0.4482], ["Ta", 0.3582, 0.4361, 0.3176], ["Mg", 0.8718, 0.0376, 0.5481], ["O", 0.0886, 0.2129, 0.4425], ["Mg", 0.5062, 0.0707, 0.5736], ["O", 0.1102, 0.9128, 0.4139], ["Ta", 0.6324, 0.9968, 0.4668], ["O", 0.1449, 0.3907, 0.674], ["O", 0.1994, 0.0812, 0.7962], ["Mg", 0.2247, 0.8613, 0.625], ["O", 0.4319, 0.1907, 0.6676], ["Mg", 0.7914, 0.3008, 0.5457], ["Mg", 0.613, 0.1074, 0.2889], ["Ta", 0.0593, 0.2471, 0.3626], ["O", 0.6759, 0.2958, 0.3328], ["Ta", 0.092, 0.9074, 0.7397], ["O", 0.2958, 0.0235, 0.5761], ["H", 0.8705, 0.2389, 0.2499], ["H", 0.7939, 0.3207, 0.232], ["H", 0.5057, 0.2117, 0.2119], ["H", 0.3911, 0.1262, 0.2577], ["H", 0.6181, 0.1627, 0.8846], ["H", 0.3941, 0.286, 0.9109], ["H", 0.2176, 0.4653, 0.8663], ["H", 0.8663, 0.3931, 0.8736]]}, "definitions": "The barrier for holes is the channel's valence edge less the insulator's, and that for electrons is the insulator's conduction edge less the channel's. By our own rule, the glass's valence edge passes over one filled level for every 20 anions, which in oxides usually puts it 0.2 to 0.7 eV under the highest, and with nitrogen can put it further. Its conduction edge passes over up to as many empty levels that are spread over fewer than ten atoms.", "run_times": ["r²SCAN and HSE06 on the channel in our DFT code, 2 runs (3 to 12 atoms): 22 to 28 s each on 16 vCPUs (AMD EPYC, Intel Xeon).", "melt, quench and vibrations of the glass with PET-MAD, 6 runs (110 atoms): 1,496 to 3,610 s each on 4 vCPUs (AMD EPYC).", "r²SCAN relaxation of the glass in our DFT code, 6 runs (110 atoms): 138 to 618 s each on 16 vCPUs (AMD EPYC, Intel Xeon).", "levels of the glass in our DFT code, once with HSE06 and twice with dielectric-dependent PBE0, 6 runs (110 atoms): 251 to 332 s each on 16 vCPUs (AMD EPYC).", "melt and quench of the film with PET-MAD, 16 runs (133 atoms): 2,240 to 2,686 s each on 4 vCPUs (AMD EPYC).", "relaxation of the sheet on the film with PET-MAD and D3, 16 runs (169 atoms): 433 to 660 s each on 4 vCPUs (AMD EPYC).", "r²SCAN+rVV10 relaxation of the stack in our DFT code, 16 runs (169 atoms): 65 to 116 s each on 16 vCPUs (AMD EPYC, Intel Xeon)."]}